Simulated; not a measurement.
{"material": "amorphous Si₆₀Al₄₀ oxynitride with 45% N", "family": "silicate glasses and oxynitrides", "design": {"base": "Si", "second": "Al", "second_percent": 40, "third": null, "third_percent": 0, "fourth": null, "fourth_percent": 0, "nitrogen": 45}, "nominal_atomic_percent": {"Al": 16.2, "N": 26.78, "O": 32.73, "Si": 24.3}, "method": "One cell of this glass, which learned potentials quenched from the melt and DFT then relaxed. One cell's values scatter about the glass's. Springs kept the hot anions from pairing. So fast a quench leaves more disorder than a real glass has, and the composition may really crystallise or unmix. VASP then calculated the cells in r²SCAN+rVV10 at one k-point, without spin. A cell counts as relaxed if no force is over 0.15 eV/Å. A learned potential proposes how the ions follow a strain or a field, and directions in which it slides are pinned. That can leave one cell's modulus a fifth too high. The moduli are Voigt's averages, an upper bound. Neighbours are counted within 1.32 times the cation's usual distance to its three nearest anions, and their means are over the cations. The mean bond length averages each kind of bond's median. The formation energy is from the elements' crystals and molecules, whose runs had their own cutoff and k-meshes, with no correction. The electrons' responses are plain r²SCAN's. The spectrum is of independent electrons on a finer mesh, with the empty bands raised by HSE06's shift. Tauc's line is fitted where α is 30,000 to 200,000 per cm, and no gap is given where it ends well below the cells' lowest transitions. The index is at 633 nm, from ε∞ in a finite field, with that spectrum's dispersion.", "check_against_measurements": {"summary": "Against measurements on dense films and bulk glasses of oxides and oxynitrides, this method's mean error, and its root-mean-square error in a change, were: density 1% low and 5% (45 cases); Young's modulus 18% low and 21% (29 cases); index 1% high and 3% (34 cases); dielectric constant κ 3% low and 37% (76 cases); Tauc gap 13% low and 23% (31 cases, and 1 with no value). Over amorphous materials of all sorts, they were 1% high and 2% for 50 bond lengths, and 1% high and 13% for 53 coordination numbers. No formation energy or thermal conductivity was compared.", "properties": {"density": {"bar": "met", "least_change_taken_as_resolved": "12%"}, "Young's modulus": {"bar": "missed, with an error in a change of 21% (23% among films), against a bar of 11% and 64% for predicting no change", "least_change_taken_as_resolved": "26%"}, "refractive index": {"bar": "missed, with an error in a change of 4.1% among films, against a bar of 3.5% and 19% for predicting no change", "least_change_taken_as_resolved": "7%"}, "dielectric constant κ": {"bar": "missed, with an error in a change of 37% (45% among films), against a bar of 15% and 90% for predicting no change", "least_change_taken_as_resolved": "45%"}, "Tauc gap": {"bar": "missed, with an error in a change of 23%, against a bar of 9% and 39% for predicting no change", "least_change_taken_as_resolved": "26%"}, "mean bond length": {"bar": "missed, with an error in a change of 2.7% among films, against a bar of 2% and 22% for predicting no change", "least_change_taken_as_resolved": "4%"}, "mean coordination number": {"bar": "missed, with an error in a change of 13% (15% among films), against a bar of 10% and 69% for predicting no change", "least_change_taken_as_resolved": "17%"}}}, "atoms_in_the_cell": {"Al": 16, "N": 26, "O": 31, "Si": 23}, "density_g_per_cm3": 3.07, "youngs_modulus_gpa": 199.732, "mean_coordination": 4.308, "mean_bond_length_angstrom": 1.775, "formation_energy_ev_per_atom": -2.122, "static_dielectric_constant": 8.893, "refractive_index": 1.839, "tauc_gap_ev": 5.365, "bulk_modulus_gpa": 142.155, "shear_modulus_gpa": 78.894, "electronic_dielectric_constant": 3.311, "hse06_gap_between_levels_at_gamma_ev": 4.481, "failures": [], "structure_from_the_learned_potential": {"cubic_cell_side_angstrom": 10.17, "positions_angstrom": {"Al": [[8.876, 10.036, 3.507], [3.444, 8.48, 9.438], [1.964, 9.572, 7.205], [3.086, 2.009, 3.785], [2.676, 7.246, 1.696], [4.719, 5.407, 7.16], [8.141, 5.017, 4.378], [0.927, 4.267, 2.69], [3.712, 2.747, 9.639], [6.205, 7.903, 8.76], [3.644, 4.612, 2.769], [6.417, 0.317, 7.835], [0.172, 4.52, 6.07], [7.67, 9.094, 5.853], [10.052, 1.501, 1.909], [9.675, 3.679, 9.923]], "N": [[8.566, 7.643, 6.841], [4.938, 2.017, 3.945], [6.311, 6.153, 7.886], [0.389, 5.239, 9.24], [2.583, 0.423, 3.035], [5.249, 3.894, 6.197], [3.948, 1.333, 0.602], [4.154, 6.76, 5.566], [3.661, 2.227, 7.84], [5.758, 7.366, 3.122], [8.392, 0.148, 7.322], [0.907, 6.493, 5.6], [7.45, 3.334, 4.329], [1.522, 3.912, 7.094], [9.351, 2.72, 6.279], [9.671, 1.475, 3.712], [1.099, 1.071, 7.532], [9.168, 10.098, 1.695], [5.581, 9.691, 9.331], [7.539, 8.218, 1.719], [5.096, 4.006, 9.926], [5.19, 4.775, 3.654], [2.549, 7.758, 3.469], [6.965, 9.832, 4.184], [6.108, 8.699, 6.86], [5.8, 1.122, 6.304]], "O": [[3.206, 8.936, 1.07], [7.959, 3.873, 9.816], [2.227, 9.766, 9.026], [1.328, 0.967, 0.736], [4.343, 9.465, 4.882], [1.883, 9.334, 5.456], [6.328, 2.277, 8.339], [5.508, 9.987, 2.0], [9.769, 7.465, 0.654], [9.326, 8.808, 4.806], [2.412, 2.07, 5.36], [3.299, 5.488, 8.222], [6.834, 6.223, 5.199], [7.977, 8.37, 9.299], [1.182, 5.791, 1.739], [0.441, 8.594, 7.326], [3.478, 8.551, 7.447], [10.125, 3.259, 1.471], [2.198, 3.565, 9.748], [8.675, 5.219, 6.168], [3.821, 5.798, 1.44], [9.958, 4.158, 4.208], [6.603, 1.766, 0.575], [2.509, 3.243, 2.608], [6.477, 5.844, 0.889], [2.096, 7.203, 10.096], [2.415, 5.179, 3.937], [9.897, 9.626, 9.416], [4.768, 7.17, 9.702], [8.225, 5.867, 2.896], [9.773, 1.999, 9.106]], "Si": [[0.702, 6.389, 0.246], [10.088, 7.797, 5.928], [0.919, 0.636, 9.297], [5.383, 6.297, 4.358], [6.574, 3.107, 9.794], [4.582, 8.371, 6.25], [2.83, 0.36, 1.365], [5.569, 0.658, 4.738], [5.164, 2.476, 7.095], [5.006, 5.644, 0.241], [8.811, 8.786, 0.709], [2.365, 6.595, 4.72], [7.532, 6.256, 6.771], [6.402, 8.912, 2.765], [5.475, 0.563, 0.531], [2.718, 9.314, 4.089], [9.539, 1.553, 7.402], [7.073, 6.653, 2.126], [2.226, 2.387, 6.914], [9.075, 8.888, 8.113], [5.762, 3.428, 4.568], [1.917, 4.655, 8.555], [8.969, 2.633, 4.646]]}}, "structure_relaxed_by_dft": {"cubic_cell_side_angstrom": 10.157, "positions_angstrom": {"Al": [[8.878, 10.02, 3.5], [3.413, 8.448, 9.43], [1.964, 9.556, 7.2], [3.077, 2.002, 3.782], [2.66, 7.228, 1.692], [4.716, 5.403, 7.155], [8.149, 5.028, 4.37], [0.93, 4.276, 2.7], [3.702, 2.738, 9.633], [6.198, 7.9, 8.753], [3.641, 4.597, 2.749], [6.415, 0.322, 7.822], [0.175, 4.522, 6.058], [7.667, 9.086, 5.846], [10.052, 1.505, 1.916], [9.667, 3.673, 9.916]], "N": [[8.558, 7.636, 6.823], [4.931, 2.019, 3.935], [6.299, 6.154, 7.878], [0.379, 5.233, 9.219], [2.565, 0.418, 3.031], [5.234, 3.891, 6.192], [3.947, 1.329, 0.606], [4.15, 6.752, 5.564], [3.649, 2.21, 7.834], [5.756, 7.364, 3.125], [8.385, 0.151, 7.315], [0.908, 6.466, 5.6], [7.441, 3.344, 4.32], [1.514, 3.896, 7.082], [9.325, 2.723, 6.278], [9.665, 1.474, 3.718], [1.087, 1.064, 7.52], [9.173, 10.091, 1.694], [5.597, 9.687, 9.324], [7.525, 8.222, 1.703], [5.088, 3.998, 9.917], [5.181, 4.772, 3.643], [2.545, 7.74, 3.466], [6.963, 9.826, 4.182], [6.105, 8.699, 6.856], [5.791, 1.129, 6.291]], "O": [[3.192, 8.919, 1.07], [7.954, 3.865, 9.79], [2.225, 9.756, 9.015], [1.33, 0.975, 0.732], [4.332, 9.457, 4.881], [1.869, 9.293, 5.455], [6.313, 2.266, 8.336], [5.493, 9.976, 2.005], [9.753, 7.447, 0.666], [9.318, 8.792, 4.793], [2.412, 2.04, 5.357], [3.286, 5.485, 8.204], [6.827, 6.206, 5.194], [7.974, 8.339, 9.283], [1.189, 5.791, 1.733], [0.446, 8.572, 7.328], [3.474, 8.537, 7.441], [10.114, 3.262, 1.479], [2.19, 3.559, 9.736], [8.676, 5.218, 6.167], [3.813, 5.792, 1.428], [9.948, 4.16, 4.205], [6.594, 1.774, 0.598], [2.502, 3.231, 2.606], [6.471, 5.846, 0.878], [2.09, 7.193, 10.066], [2.408, 5.17, 3.92], [9.88, 9.611, 9.412], [4.755, 7.169, 9.684], [8.223, 5.868, 2.884], [9.772, 1.998, 9.099]], "Si": [[0.695, 6.381, 0.238], [10.089, 7.786, 5.916], [0.916, 0.638, 9.287], [5.376, 6.288, 4.351], [6.565, 3.105, 9.787], [4.585, 8.362, 6.247], [2.827, 0.358, 1.364], [5.566, 0.666, 4.724], [5.148, 2.473, 7.088], [5.0, 5.64, 0.228], [8.81, 8.783, 0.702], [2.362, 6.579, 4.718], [7.526, 6.243, 6.767], [6.4, 8.907, 2.764], [5.472, 0.562, 0.532], [2.706, 9.297, 4.082], [9.52, 1.554, 7.393], [7.068, 6.657, 2.115], [2.214, 2.37, 6.909], [9.065, 8.871, 8.104], [5.757, 3.43, 4.56], [1.904, 4.648, 8.54], [8.954, 2.632, 4.643]]}}, "run_times": ["melt and quench on the learned potential PET-MAD-S 1.6 (with VASP's single points, to correct its pressure), 6 runs (96 to 104 atoms): 3,154 to 9,317 s each on 4 vCPUs (AMD EPYC, Intel Xeon).", "r²SCAN+rVV10 relaxation in VASP, 6 runs (96 to 104 atoms): 161 to 376 s each on 16 vCPUs (AMD EPYC, Intel Xeon).", "r²SCAN response to a field in VASP, 4 runs (96 to 104 atoms): 766 to 972 s each on 16 vCPUs (AMD EPYC).", "r²SCAN+rVV10 force constants in VASP, 4 runs (96 to 104 atoms): 290 to 667 s each on 16 vCPUs (AMD EPYC).", "r²SCAN+rVV10 elastic constants in VASP, 6 runs (96 to 104 atoms): 404 to 1,845 s each on 16 vCPUs (AMD EPYC).", "HSE06 levels in VASP, 4 runs (96 to 104 atoms): 107 to 151 s each on 16 vCPUs (AMD EPYC, Intel Xeon).", "r²SCAN optical spectrum in VASP, 4 runs (96 to 104 atoms): 411 to 618 s each on 16 vCPUs (AMD EPYC, Intel Xeon)."]}